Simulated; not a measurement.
{"formula": "BaAlF6", "space_group": "R-3m", "property": "Bader charges", "method": {"name": "r²SCAN, with Bader's analysis of the density", "program": "our DFT code", "known_error": "In our tests on over 100 crystals, our DFT code's and VASP's mean charges of an element differed by 0.01 e in the median, and by about 0.3 e at most, in perchlorates, where our DFT code's match a calculation with all the electrons."}, "notes": ["A Bader charge is not an oxidation state: in a salt it's usually smaller, and in an alloy it also counts how the atoms share the space.", "Our own script averages the atoms' charges, and gives any maximum of the density on a bond between two like atoms of a non-metal or metalloid to those atoms.", "Electrons between the atoms, as in an electride, count as an atom's unless the density has a maximum there.", "The remaining notes are on the crystal's structure and ground state.", "Without a U, r²SCAN can turn an insulating oxide or halide with moments into a metal.", "r²SCAN can give a metal moments that are too large, or that the real one lacks, and can choose the wrong order."], "caution": "The crystal's structure or ground state is in some doubt; see the notes after the results.", "structure": {"cell": {"a": 7.244, "c": 7.151}, "sites": [["Ba", "3a", 0, 0, 0], ["Al", "3b", 0, 0, 0.5], ["F", "18h", 0.1144, 0.8856, 0.6513]], "relaxed_in": "r²SCAN", "starting_structure": "a calculated one from the Alexandria database"}, "values": {"mean_charges_e": {"Ba": 1.78, "Al": 2.64, "F": -0.74}, "mean_basin_volumes_Å3": {"Ba": 22.5, "Al": 3.0, "F": 13.8}}, "ground_state": {"method": "r²SCAN", "program": "our DFT code", "energy_above_hull_meV_per_atom": 81, "magnetic_order": "ferromagnetic", "kind_of_order_is_decided_in_this_method": false}, "notes_on_the_results": {"notes": ["The remaining notes are on the crystal's structure and ground state.", "The magnetic order is undecided, since the lowest states are too close to rank with confidence."]}, "run_times": {"this_property": ["Our DFT code, r²SCAN single point with Bader charges (8 atoms, 1,008 k-points, spin-polarised): 16 s on 16 vCPUs (AMD EPYC)."]}}